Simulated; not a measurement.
{"formula": "Lu2GeO5", "space_group": "C2/c", "property": "Bader charges", "method": {"name": "r²SCAN, with Bader's analysis of the density", "program": "our DFT code", "known_error": "In our tests on over 100 crystals, our DFT code's and VASP's mean charges of an element differed by 0.01 e in the median, and by about 0.3 e at most, in perchlorates, where our DFT code's match a calculation with all the electrons."}, "notes": ["Sites are numbered by element in the order of the structure's list, and are given only where an element's atoms differ by 0.05 e or more.", "A Bader charge is not an oxidation state: in a salt it's usually smaller, and in an alloy it also counts how the atoms share the space.", "Our own script averages the atoms' charges, and gives any maximum of the density on a bond between two like atoms of a non-metal or metalloid to those atoms.", "The remaining notes are on the crystal's structure and ground state.", "The gap in r²SCAN is typically 20 to 30% too narrow, by our tests."], "caution": "The crystal's structure or ground state is in some doubt; see the notes after the results.", "values": {"mean_charges_e": {"Lu": 2.24, "Ge": 2.46, "O": -1.39}, "charges_of_unlike_sites_e": {"O1": -1.43, "O2": -1.36, "O3": -1.4, "O4": -1.37, "O5": -1.38}, "mean_basin_volumes_Å3": {"Lu": 12.3, "Ge": 7.8, "O": 15.1}}, "structure": {"cell": {"a": 14.686, "b": 6.734, "c": 10.281, "beta": 121.82}, "sites": [["Lu", "8f", 0.0361, 0.2416, 0.4676], ["Lu", "8f", 0.137, 0.1271, 0.8389], ["Ge", "8f", 0.1857, 0.4035, 0.3081], ["O", "8f", 0.0166, 0.0987, 0.8973], ["O", "8f", 0.0834, 0.4889, 0.1299], ["O", "8f", 0.118, 0.2001, 0.3286], ["O", "8f", 0.1946, 0.1577, 0.6775], ["O", "8f", 0.2054, 0.4227, 0.9459]], "relaxed_in": "r²SCAN", "starting_structure": "a calculated one from the Materials Project"}, "ground_state": {"method": "r²SCAN", "program": "our DFT code", "energy_above_hull_meV_per_atom": 19, "magnetic_order": "none"}, "notes_on_the_results": {"notes": ["The remaining notes are on the crystal's structure and ground state.", "Another structure of this formula, one from the Materials Project in space group P2_1/c, lies 6 meV per atom below the crystal."]}, "run_times": {"this_property": ["Our DFT code, r²SCAN single point with Bader charges (32 atoms, 108 k-points): 34 s on 16 vCPUs (AMD EPYC)."]}}